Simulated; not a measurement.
{"subject": "A step of wet etching: the Ge–Ge bond of GeH(GeH₃)₂–GeH₃, attacked in water by HF₂⁻ with NH₄⁺, with 3 further water molecules", "context": "The cluster is a free molecule that stands for one site of germanium, with no lattice to hold it. The etchant is met in buffered HF. Clusters and etchants are crossed systematically, so this needn't be a workable etch, and one step's rate isn't a film's etch rate.", "cluster_smiles": "[GeH3][GeH:1]([GeH3])[GeH3:2]", "etchant_smiles": "[F-:3].F.[NH4+]", "numbered_atoms": "1 is the centre, 2 leaves it, and 3 or an atom like it attacks. Protons on N, O, S and halogens are free to move, so the names are of the starting forms.", "total_charge": 0, "method": {"search": "A learned potential (OrbMol-v2), with a correction for the solvent that we fitted to DFT, searched at random for the complexes, intermediates and saddles, with protons passing directly or by way of the other molecules. It kept only paths on which the named etchant breaks the named bond, though a water may bind the centre too, and which leave the cluster's other bonds whole. So an attack by another of the molecules, on another bond or on a capping group may be faster. Most of that search ran on a quicker network that we taught to copy the potential, which then refined the lowest. All structures are closed shells, so no path by way of radicals, or of the solid's own electrons and holes, was searched.", "structures_and_vibrations": "B3LYP-D4 in PySCF, in a C-PCM continuum of water with SMD's radii (but at least 2 Å for metals), then converged the lowest candidates, followed each saddle downhill to both its ends by relaxations in short steps, and gave the vibrations, by differences of its forces. Its basis is def2-SVP on H to F, and def2-TZVP on heavier atoms without the main groups' f functions, with diffuse functions on N, chalcogens and halogens. Every structure, vibration and energy here is from DFT or beyond. ", "energies": "Final energies are single points by PySCF, in the def2-TZVPD basis with density fitting, in SMD's continuum of water at 25 °C, with SMD18's radii for Br and I and at least 2 Å for each metal. Elements past Kr have def2's scalar-relativistic core potentials, and there is no other relativity, no spin–orbit coupling and no counterpoise correction. The second continuum is C-PCM, with 1.2 times the van der Waals radii (1.32 Å for H, and at least 2.4 Å for metals) and no surface tensions. The values in a vacuum are on the same structures. There most ions with two or more negative charges don't bind their last electrons, which only the basis holds in. CCSD(T) is a composite estimate of its basis limit in a vacuum, with ωB97M-V's solvation energy added: Hartree–Fock in quadruple zeta, MP2's correlation extrapolated from triple and quadruple zeta (both by PySCF), and Psi4's DLPNO-CCSD(T) less its local MP2 in triple zeta, with its normal cut-offs, but for a tight one on pairs and looser ones on triples. The bases are jun-cc-pV(n+d)Z for H, B to F and Al to Cl, cc-pwCVnZ for the d block, and aug-cc-pwCVnZ less its highest diffuse shell for the heavier p block, with core potentials from Cu on. The d block's outer cores and the heavier p block's d shells are correlated, and other cores are frozen. On 14 small reactions of ours, the local approximation was 0.014 eV (0.6% of their mean size) from canonical CCSD(T) on average, and at most 0.04 eV (3%), and bound every complex a little too weakly.", "charges_and_bond_orders": "Charges, Wiberg's bond orders (both in intrinsic atomic orbitals) and frontier levels are ωB97M-V's in SMD. Atoms are numbered by their lines in that point's own structure, and angles are in degrees.", "free_energies": "A free energy adds to each method's energy the zero-point and thermal terms of a rigid rotor and harmonic oscillator, with Grimme's free-rotor entropy for soft modes, at 1 mol/L. Each state is the lowest arrangement that was found for it, with no symmetry number or entropy of conformers, so values are for one bond. Changes of conformer and of hydrogen bonds, the moves of protons away from an intermediate's centre or within the reactants' and products' complexes, and a metal's uptake of water are all taken to be fast.", "barriers_and_rates": "The barrier is the largest rise in free energy along the path, from the separate reactants, their complex, or any intermediate that is reached before that rise's top. B3LYP-D4, with estimated thermal terms, judges which minima off the path are so reached. But where such a minimum seemed deep enough to raise the barrier, and its way in lay within about 30 kJ/mol of that top, ωB97M-V at 25 °C settles it for all methods. Every method's barrier is along the path that is lowest by ωB97M-V, which needn't be its own lowest. Rates are Eyring's, with no tunnelling or recrossing. The continuum is that of pure water at 25 °C at every temperature, which is a rough stand-in for a hot or concentrated bath, and its own entropy is counted in the energy. Bringing molecules together costs a gas's entropy here, so a barrier from the separate reactants probably grows too fast with temperature, by roughly 15 kJ/mol in 100 K, and these rates give no reliable activation energy."}, "known_errors": "These calculations missed their check against measurements, in every method. On 31 measured rates of molecules in water, ωB97M-V's barriers are 13 kJ/mol (17%) off on average, which is over a hundredfold in rate. It orders 49 of 53 clearly different pairs of molecules' rates rightly, but its differences are about as far off as the measured ones are large. Against 19 etch rates of Si, Ge and their compounds, each taken as one site's barrier, it's 27 kJ/mol (30%) off, and orders only 16 of 21 clear pairs rightly, so it doesn't predict selectivities. Its 22 activation energies are 30 kJ/mol (51%) too low on average. No molecule tested an oxidation, fluoride's attack on Si, or any bond of Si or Ge but Si–O, and nothing tested HfO₂, ZrO₂, a low-k film or any III–V compound but AlN. For bonds of Ge, ωB97M-V rightly makes SiGe slower than Si in TMAH, but with a barrier 40 kJ/mol (46%) too high. That of Ge in H₂O₂ is 57 (83%) too high, which wrongly makes it slower than Si there, though it really etches far faster. In our own tests, three new searches in place of the one, with an earlier and less thorough way of following them up, moved 102 barriers by 4 kJ/mol (6%) on average, 13 of them by over 10, and by at most 26. Converging and vibrating the structures again in a triple-zeta basis on every atom moved 21 smaller cases' barriers by 1.2 kJ/mol (1.4%) on average, and by at most 4. The forces leave out the grid's response. Adding it, on a finer grid, moved 34 structures' free energies by 0.3 kJ/mol on average (0.4% of a typical barrier), and by at most 3.", "separate_reactants": {"about": "The zero of every level is the cluster alone at 1 mol/L, and the etchant together with its waters at 1 mol/L, each in the continuum. That leaves out the coming together of HF₂⁻ and NH₄⁺ from a dilute bath, whose free energy is +11 kJ/mol by ωB97M-V at 1 mol/L, from three waters round each.", "cluster": {"centre": "Ge2", "centre's_charge": 0.02, "centre's_neighbours": [{"atoms": "Ge2–Ge4", "group": "GeH₃, which leaves", "length_ang": 2.438, "bond_order": 0.99, "charge": 0.28}, {"atoms": "Ge2–Ge1", "group": "GeH₃", "length_ang": 2.437, "bond_order": 0.99, "charge": 0.28, "angle_from_the_leaving_atom": 110}, {"atoms": "Ge2–Ge3", "group": "GeH₃", "length_ang": 2.438, "bond_order": 0.99, "charge": 0.28, "angle_from_the_leaving_atom": 110}, {"atoms": "Ge2–H8", "group": "H", "length_ang": 1.548, "bond_order": 0.96, "charge": -0.07, "angle_from_the_leaving_atom": 109}], "highest_filled_eV": -9.278, "lowest_empty_eV": 1.232}, "etchant_with_its_waters": {"molecules": "HF₂⁻ + NH₄⁺ + 3 H₂O", "highest_filled_eV": -11.541}}, "mechanism": "direct: no adduct of the new group was found to lie on the path", "lowest_path_found": [{"point": "the reactants' complex", "molecules": "Ge₄H₁₀ + HF₂⁻ + NH₄⁺ + 3 H₂O", "free_energy_at_25_C_kJ_per_mol": {"ωB97M-V": 23.4, "PBE0-D3(BJ)": 21.9, "r²SCAN-D4": 24.7, "LC-ωPBE-D3(BJ)": 18.5, "ωB97M-V in C-PCM": 49.4}, "energy_without_thermal_terms_by_ωB97M-V_kJ_per_mol": -31.7, "centre": "Ge2", "centre's_charge": 0.01, "centre's_neighbours": [{"atoms": "Ge2–Ge4", "group": "GeH₃, which leaves", "length_ang": 2.436, "bond_order": 0.99, "charge": 0.27}, {"atoms": "Ge2–Ge1", "group": "GeH₃", "length_ang": 2.437, "bond_order": 0.99, "charge": 0.29, "angle_from_the_leaving_atom": 110}, {"atoms": "Ge2–Ge3", "group": "GeH₃", "length_ang": 2.438, "bond_order": 0.99, "charge": 0.28, "angle_from_the_leaving_atom": 110}, {"atoms": "Ge2–H14", "group": "H", "length_ang": 1.542, "bond_order": 0.96, "charge": -0.07, "angle_from_the_leaving_atom": 108}]}, {"point": "held point 1", "what": "No lower saddle was found for this part, in which Ge2–F5 forms and Ge2–Ge4 breaks. In its place this is the structure relaxed with Ge2–Ge4 held apart, from which DFT falls to the bonded side when it's let go.", "force_left_on_that_bond_eV_per_ang": 0.13, "free_energy_at_25_C_kJ_per_mol": {"ωB97M-V": 156.6, "PBE0-D3(BJ)": 163.6, "r²SCAN-D4": 157.9, "LC-ωPBE-D3(BJ)": 174.5, "ωB97M-V in C-PCM": 169.3}, "energy_without_thermal_terms_by_ωB97M-V_kJ_per_mol": 111.3, "centre": "Ge2", "centre's_charge": 0.6, "centre's_neighbours": [{"atoms": "Ge2–Ge4", "group": "GeH₃, which leaves", "length_ang": 4.396, "bond_order": 0, "charge": -0.41}, {"atoms": "Ge2–Ge1", "group": "GeH₃", "length_ang": 2.446, "bond_order": 0.97, "charge": 0.27, "angle_from_the_leaving_atom": 73}, {"atoms": "Ge2–Ge3", "group": "GeH₃", "length_ang": 2.44, "bond_order": 0.97, "charge": 0.29, "angle_from_the_leaving_atom": 83}, {"atoms": "Ge2–F5", "group": "F", "length_ang": 1.849, "bond_order": 0.55, "charge": -0.59, "hydrogen_bonds_accepted": 1, "angle_from_the_leaving_atom": 173}, {"atoms": "Ge2–H14", "group": "H", "length_ang": 1.539, "bond_order": 0.94, "charge": -0.08, "angle_from_the_leaving_atom": 77}], "other_imaginary_modes_counted_as_real_per_cm": ["15i"]}, {"point": "intermediate 1", "what": "an intermediate with the bond broken and a new group on the centre", "molecules": "Ge₃H₇F + GeH₃⁻ + HF + NH₄⁺ + 3 H₂O", "free_energy_at_25_C_kJ_per_mol": {"ωB97M-V": 152.0, "PBE0-D3(BJ)": 152.2, "r²SCAN-D4": 145.9, "LC-ωPBE-D3(BJ)": 171.0, "ωB97M-V in C-PCM": 161.1}, "energy_without_thermal_terms_by_ωB97M-V_kJ_per_mol": 101.2, "centre": "Ge2", "centre's_charge": 0.46, "centre's_neighbours": [{"atoms": "Ge2–Ge4", "group": "GeH₃, which leaves", "length_ang": 3.401, "bond_order": 0.12, "charge": -0.25}, {"atoms": "Ge2–Ge1", "group": "GeH₃", "length_ang": 2.438, "bond_order": 0.97, "charge": 0.29, "angle_from_the_leaving_atom": 92}, {"atoms": "Ge2–Ge3", "group": "GeH₃", "length_ang": 2.436, "bond_order": 0.96, "charge": 0.3, "angle_from_the_leaving_atom": 96}, {"atoms": "Ge2–F5", "group": "F", "length_ang": 2.0, "bond_order": 0.37, "charge": -0.61, "hydrogen_bonds_accepted": 2, "angle_from_the_leaving_atom": 159}, {"atoms": "Ge2–H14", "group": "H", "length_ang": 1.535, "bond_order": 0.94, "charge": -0.08, "angle_from_the_leaving_atom": 68}]}, {"point": "saddle 1", "what": "Between the two ends of its descents, H21 moves from F6 to Ge4.", "unstable_mode_per_cm": "29i", "that_mode_mostly_changes": ["Ge4–H21", "F6–H21"], "free_energy_at_25_C_kJ_per_mol": {"ωB97M-V": 153.0, "PBE0-D3(BJ)": 161.2, "r²SCAN-D4": 156.2, "LC-ωPBE-D3(BJ)": 167.6, "ωB97M-V in C-PCM": 163.1}, "energy_without_thermal_terms_by_ωB97M-V_kJ_per_mol": 103.2, "centre": "Ge2", "centre's_charge": 0.57, "centre's_neighbours": [{"atoms": "Ge2–Ge4", "group": "GeH₃, which leaves", "length_ang": 3.721, "bond_order": 0.04, "charge": -0.23}, {"atoms": "Ge2–Ge1", "group": "GeH₃", "length_ang": 2.444, "bond_order": 0.97, "charge": 0.29, "angle_from_the_leaving_atom": 83}, {"atoms": "Ge2–Ge3", "group": "GeH₃", "length_ang": 2.445, "bond_order": 0.97, "charge": 0.27, "angle_from_the_leaving_atom": 75}, {"atoms": "Ge2–F5", "group": "F", "length_ang": 1.864, "bond_order": 0.53, "charge": -0.59, "hydrogen_bonds_accepted": 1, "angle_from_the_leaving_atom": 175}, {"atoms": "Ge2–H14", "group": "H", "length_ang": 1.54, "bond_order": 0.94, "charge": -0.08, "angle_from_the_leaving_atom": 80}], "other_changing_bonds": [{"atoms": "Ge4–H21", "length_ang": 1.969, "bond_order": 0.42}, {"atoms": "F6–H21", "length_ang": 1.075, "bond_order": 0.47}]}, {"point": "the products' complex", "molecules": "Ge₃H₇F₂⁻ + GeH₄ + NH₄⁺ + 3 H₂O", "free_energy_at_25_C_kJ_per_mol": {"ωB97M-V": 40.3, "PBE0-D3(BJ)": 62.0, "r²SCAN-D4": 49.3, "LC-ωPBE-D3(BJ)": 47.8, "ωB97M-V in C-PCM": 59.9}, "energy_without_thermal_terms_by_ωB97M-V_kJ_per_mol": -9.9, "centre": "Ge2", "centre's_charge": 0.62, "centre's_neighbours": [{"atoms": "Ge2–Ge4", "group": "GeH₄, which leaves", "length_ang": 6.589, "bond_order": 0, "charge": 0.39}, {"atoms": "Ge2–Ge1", "group": "GeH₃", "length_ang": 2.437, "bond_order": 0.97, "charge": 0.27}, {"atoms": "Ge2–Ge3", "group": "GeH₃", "length_ang": 2.438, "bond_order": 0.97, "charge": 0.27}, {"atoms": "Ge2–F5", "group": "F", "length_ang": 2.347, "bond_order": 0.17, "charge": -0.63, "hydrogen_bonds_accepted": 3}, {"atoms": "Ge2–F6", "group": "F", "length_ang": 1.89, "bond_order": 0.47, "charge": -0.67, "hydrogen_bonds_accepted": 0}, {"atoms": "Ge2–H14", "group": "H", "length_ang": 1.539, "bond_order": 0.94, "charge": -0.09}], "imaginary_modes_counted_as_real_per_cm": ["19i"]}], "barrier": {"at_25_C_kJ_per_mol": {"ωB97M-V": 156.6, "PBE0-D3(BJ)": 163.6, "r²SCAN-D4": 157.9, "LC-ωPBE-D3(BJ)": 174.5, "ωB97M-V in C-PCM": 169.3}, "range_over_the_methods_kJ_per_mol": 17.9, "that_range_as_percent_of_ωB97M-V's_barrier": 11, "by_ωB97M-V_it_runs": "from the separate reactants to held point 1", "its_parts_by_ωB97M-V_kJ_per_mol": {"energy_in_a_vacuum": 176.7, "the_continuum": -65.4, "zero_point_energy": -2.5, "thermal_enthalpy": 3.5, "minus_T_times_entropy": 44.3}, "the_same_rise_by_the_structures'_B3LYP-D4_kJ_per_mol": 169.0}, "rates": [{"celsius": 25, "barrier_by_ωB97M-V_kJ_per_mol": 156.6, "log10_of_the_rate_per_second_with_1_mol_per_L_of_etchant_with_its_parts_together": {"ωB97M-V": -14.6, "PBE0-D3(BJ)": -15.9, "r²SCAN-D4": -14.9, "LC-ωPBE-D3(BJ)": -17.8, "ωB97M-V in C-PCM": -16.9}}, {"celsius": 80, "barrier_by_ωB97M-V_kJ_per_mol": 165.6, "log10_of_the_rate_per_second_with_1_mol_per_L_of_etchant_with_its_parts_together": {"ωB97M-V": -11.6, "PBE0-D3(BJ)": -12.7, "r²SCAN-D4": -11.8, "LC-ωPBE-D3(BJ)": -14.3, "ωB97M-V in C-PCM": -13.5}}], "net_reaction": {"about": "That bond's reaction with the neutral reagent, between separate molecules in the continuum with no explicit water, each at 1 mol/L but for water, which is pure. Against eight measured equilibria, ωB97M-V's net reactions are 28 kJ/mol (109%) too favourable for the four in which HF replaces a borate's OH, and 6 (47%) off on average for the rest. Against the NBS tables (Wagman et al., J. Phys. Chem. Ref. Data 11, Suppl. 2, 1982), ωB97M-V in SMD hydrates a lone HF 14 kJ/mol (43%) too weakly, and a water 4 kJ/mol (16%) too strongly, which by itself makes the side with HF too high.", "smiles": "F + [GeH3][GeH]([GeH3])[GeH3] >> [F][GeH]([GeH3])[GeH3] + [GeH4]", "free_energy_at_25_C_kJ_per_mol": {"ωB97M-V": -18.9, "PBE0-D3(BJ)": -3.6, "r²SCAN-D4": -17.3, "LC-ωPBE-D3(BJ)": -12.0, "CCSD(T)": -6.6, "ωB97M-V in C-PCM": -13.5}, "energy_without_thermal_terms_by_ωB97M-V_kJ_per_mol": -5.9}, "starts_in_the_search": 9747, "doubts": ["Some of these results are doubtful; see the notes after them."], "series": ["Ge–GeH₃, with H or GeH₃ on the centre, in which what changes is the number of GeH₃ groups on the centre", "GeH–GeH₃, with SiH₃ or GeH₃ on the centre, in which what changes is the number of GeH₃ groups on the centre", "MH with three M′H₃ groups, one of which leaves, in which what changes is the elements M and M′", "GeH(GeH₃)₂–GeH₃ with each etchant"], "structures_ang": {"the separate cluster": ["Ge -1.952 -0.707 1.010", "Ge -0.328 0.468 -0.377", "Ge 1.312 1.591 1.034", "Ge 0.790 -1.099 -1.873", "H -2.678 0.264 1.966", "H -1.239 -1.776 1.866", "H -3.017 -1.417 0.147", "H -1.069 1.530 -1.226", "H 0.633 2.601 1.985", "H 2.067 0.556 1.895", "H 2.350 2.356 0.183", "H 1.827 -0.380 -2.762", "H 1.528 -2.177 -1.052", "H -0.224 -1.810 -2.795"], "the reactants' complex": ["Ge -0.670 -0.028 -3.510", "Ge 0.442 -0.236 -1.352", "Ge 2.728 0.600 -1.483", "Ge 0.440 -2.561 -0.626", "F -2.588 1.047 1.533", "F -1.371 2.969 1.178", "N -0.967 -0.865 2.573", "O 1.661 0.025 2.228", "O 1.310 2.632 1.444", "O -3.303 -0.704 -0.402", "H 0.182 -0.695 -4.611", "H -0.868 1.455 -3.895", "H -2.055 -0.709 -3.501", "H -0.329 0.599 -0.311", "H 3.572 0.088 -0.295", "H 3.408 0.134 -2.788", "H 2.756 2.145 -1.450", "H 0.943 -3.489 -1.752", "H 1.351 -2.762 0.605", "H -0.987 -3.010 -0.235", "H -1.938 2.080 1.332", "H -1.132 -1.744 2.072", "H -1.611 -0.127 2.198", "H 0.032 -0.563 2.438", "H -1.151 -1.012 3.570", "H 2.075 -0.451 1.491", "H 1.570 0.958 1.908", "H 1.708 2.785 0.573", "H 0.344 2.761 1.307", "H -3.023 -0.043 0.271", "H -2.531 -1.280 -0.512"], "held point 1": ["Ge 2.176 -0.898 -1.191", "Ge -0.226 -1.328 -1.011", "Ge -0.874 -3.575 -0.315", "Ge 1.367 -1.138 3.082", "F -0.798 -1.189 -2.763", "F -2.342 2.869 -1.047", "N -2.246 1.732 1.515", "O 0.014 2.569 -1.233", "O 0.368 1.195 -3.529", "O 0.552 1.637 1.318", "H 2.936 -1.855 -0.256", "H 2.584 -1.190 -2.649", "H 2.528 0.557 -0.845", "H -1.064 -0.212 -0.364", "H -0.479 -3.754 1.162", "H -0.129 -4.612 -1.175", "H -2.393 -3.771 -0.474", "H 0.236 -2.083 3.707", "H 2.369 -2.337 2.747", "H 2.042 -0.788 4.491", "H -1.300 2.736 -1.153", "H -2.631 0.784 1.585", "H -1.198 1.693 1.557", "H -2.613 2.304 2.282", "H -2.509 2.151 0.601", "H 0.221 2.000 -2.023", "H 0.312 2.097 -0.419", "H 1.293 0.988 -3.734", "H -0.063 0.323 -3.419", "H 1.032 2.323 1.809", "H 0.834 0.774 1.743"], "intermediate 1": ["Ge 2.741 -0.114 -0.078", "Ge 0.500 -1.056 0.108", "Ge 0.145 -3.431 0.515", "Ge 0.150 -1.204 -3.271", "F 0.205 -0.464 1.996", "F -2.872 1.781 0.089", "N -2.462 0.150 2.275", "O -0.793 2.844 -0.259", "O 0.400 2.152 -2.570", "O 0.651 2.201 1.913", "H 2.718 1.193 -0.893", "H 3.304 0.179 1.326", "H 3.654 -1.131 -0.789", "H -0.698 -0.225 -0.372", "H -1.178 -3.875 -0.138", "H 0.085 -3.719 2.029", "H 1.304 -4.230 -0.108", "H 0.746 -1.564 -1.766", "H -1.128 -2.137 -3.030", "H 1.030 -2.376 -3.916", "H -1.911 2.263 -0.092", "H -2.655 0.660 3.145", "H -2.677 0.761 1.455", "H -3.051 -0.689 2.245", "H -1.456 -0.125 2.243", "H -0.345 2.535 -1.095", "H -0.200 2.602 0.507", "H 1.358 2.231 -2.435", "H 0.278 1.217 -2.869", "H 1.604 2.344 1.809", "H 0.551 1.229 2.024"], "saddle 1": ["Ge -2.871 -2.717 1.317", "Ge -0.991 -1.228 0.847", "Ge -0.318 -0.812 -1.466", "Ge -3.652 0.989 -0.514", "F 0.447 -2.239 1.466", "F -1.228 2.518 0.497", "N 1.518 1.977 0.739", "O 2.597 -0.614 1.330", "O 3.540 -0.524 -1.273", "O 2.846 2.085 -1.769", "H -4.018 -1.942 1.987", "H -3.373 -3.366 0.016", "H -2.371 -3.818 2.276", "H -0.878 -0.031 1.810", "H -1.524 -1.007 -2.402", "H 0.252 0.603 -1.641", "H 0.765 -1.851 -1.823", "H -4.029 1.338 -2.009", "H -5.021 1.376 0.178", "H -3.871 -0.570 -0.593", "H -2.045 1.904 0.161", "H 0.487 2.043 0.648", "H 1.971 2.145 -0.189", "H 1.808 1.033 1.067", "H 1.841 2.682 1.408", "H 1.899 -1.292 1.464", "H 3.234 -0.741 2.050", "H 3.228 -0.617 -0.341", "H 2.947 -1.095 -1.785", "H 3.653 2.621 -1.790", "H 3.157 1.150 -1.667"], "the products' complex": ["Ge -1.206 -3.172 0.559", "Ge -2.571 -1.154 0.611", "Ge -2.204 0.536 2.330", "Ge 2.819 1.109 -2.428", "F -0.703 -0.183 -0.428", "F -4.140 -1.918 1.337", "N 1.529 -0.199 1.026", "O -0.175 -1.417 -2.717", "O 1.753 2.625 0.896", "O -0.618 2.455 -0.473", "H 0.218 -2.882 1.070", "H -1.102 -3.734 -0.875", "H -1.837 -4.257 1.458", "H -3.226 -0.700 -0.706", "H -3.047 0.196 3.578", "H -0.722 0.593 2.744", "H -2.624 1.934 1.829", "H 3.561 2.245 -1.698", "H 2.974 -0.196 -1.631", "H 3.429 0.925 -3.830", "H -0.442 -2.333 -2.550", "H 1.761 0.820 1.068", "H 1.378 -0.565 1.970", "H 2.295 -0.712 0.579", "H 0.648 -0.299 0.457", "H -0.373 -0.951 -1.868", "H 1.332 1.468 -2.557", "H 0.905 2.659 0.384", "H 2.438 2.887 0.262", "H -1.347 2.754 0.092", "H -0.704 1.467 -0.488"]}, "notes_on_the_results": {"doubts": ["For saddle 1: the surface is so flat that the vibrations don't confirm it as a saddle.", "The highest point of the climb is held point 1, and no saddle, so the barrier is only a rough one."]}, "run_times": ["search by a learned potential (OrbMol-v2) plus a model of solvation (31 atoms): 732 s on 32 vCPUs (AMD EPYC).", "convergence of saddles, with the descents to their ends, by B3LYP-D4 in C-PCM water, in PySCF, 3 runs (31 atoms): 1,023 to 3,021 s each on 16 vCPUs (AMD EPYC).", "relaxation of the lowest candidates by B3LYP-D4 in C-PCM water, in PySCF, 3 runs (31 atoms): 791 to 1,230 s each on 16 vCPUs (AMD EPYC).", "vibrations by B3LYP-D4 in C-PCM water, in PySCF, 5 runs (31 atoms): 1,027 to 1,649 s each on 32 vCPUs (AMD EPYC, Intel Xeon).", "def2-TZVPD single points in PySCF, in four functionals in SMD water, and in ωB97M-V also in C-PCM and a vacuum, 8 runs (31 atoms): 798 to 1,317 s each on 8 vCPUs (AMD EPYC, Intel Xeon).", "search by a learned potential (OrbMol-v2) plus a model of solvation, 3 runs (11 to 17 atoms): 23 to 483 s each on 16 vCPUs (AMD EPYC).", "relaxation of the lowest candidates by B3LYP-D4 in C-PCM water, in PySCF (14 atoms): 34 s on 8 vCPUs (Intel Xeon).", "vibrations by B3LYP-D4 in C-PCM water, in PySCF, 2 runs (14 to 17 atoms): 161 to 192 s each on 16 vCPUs (AMD EPYC).", "relaxation of the lowest candidates by B3LYP-D4 in C-PCM water, in PySCF, 4 runs (2 to 17 atoms): 12 to 150 s each on 4 vCPUs (AMD EPYC).", "search by a learned potential (OrbMol-v2) plus a model of solvation, 2 runs (2 to 5 atoms): 11 to 15 s each on 4 vCPUs (AMD EPYC).", "vibrations by B3LYP-D4 in C-PCM water, in PySCF, 3 runs (2 to 11 atoms): 7 to 311 s each on 4 vCPUs (AMD EPYC).", "def2-TZVPD single points in PySCF, in four functionals in SMD water, and in ωB97M-V also in C-PCM and a vacuum, 5 runs (2 to 17 atoms): 11 to 184 s each on 4 vCPUs (AMD EPYC, Intel Xeon)."]}